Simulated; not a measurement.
{"series": "Core levels of the products of the adsorption of SiMe3Cl on the bare (100) faces of cubic nitrides and carbides", "what_changes": "the compound", "about": "These values are gathered from the members' own records, and the series may have further members that aren't given here. A pair of members is compared in the methods that have both. The methods disagree on it if two put it in opposite orders, each by more than any stated margin, and it's otherwise too close to tell if one is within that margin. Signs are counted likewise. A percentage is null where the mean size is within the margin. Agreement between methods doesn't show that they're right.", "quantities": [{"quantity": "Si 2p3/2 binding energy from the Fermi level, in eV", "methods_and_checks": ["Plane-wave PAW DFT in VASP 6.6.1, as the difference of total energies with and without a core hole, corrected on a surface for the hole's periodic images. Each functional takes the same structure, which r²SCAN+rVV10 in our DFT code relaxed, mostly from a learned potential's proposal. Each element's binding energies are tied to one measured line, so the functionals' agreement on their size shows little, and it's their changes between members that test them. The runs have a frozen core, and on our test molecules r²SCAN's 2p shifts of Al, Si, P and S were on average 6 to 7% larger than all-electron PySCF's, by up to 0.6 eV, and some metals' were off by as large a share or more. A small shift whose initial- and final-state parts nearly cancel can be off by a larger one. A member with unlike atoms of an element gives the sort that its note names. Unless the quantity names an element, that atom can be of another element from one member to the next, as the one that binds comes first. Outside metals each face has its own zero, its vacuum level, so a change of binding energy between faces includes that of their potentials, and spectra wouldn't show it as it stands. Members can differ in their site and coverage, and their own records have the known errors."], "members": [{"member": "bare TiN(100)", "note": "2p3/2 of Si in C3H9Si, bonded to 3 C, and to N of the surface; its sort is unchecked against measurements", "r²SCAN": 101.62, "RPBE": 101.51, "PBEsol": 101.45}, {"member": "bare cubic TaN(100), distorted", "note": "2p3/2 of Si in C3H9Si, bonded to 3 C, and to Ta of the surface; its own record has a doubt; its sort is unchecked against measurements. Here the slab is probably too thin or too distorted, so Ta's lines may be off by 0.8 eV, which can be most of a shift, and others are less sure.", "r²SCAN": 99.41, "RPBE": 99.43, "PBEsol": 99.4}], "agreement": {"margin": 0.1, "all methods": {"on_each_member's_sign": {"agree": 2, "disagree": 0}, "on_each_pair's_order": {"agree": 1, "disagree": 0}}, "RPBE against r²SCAN": {"on_each_member's_sign": {"agree": 2, "disagree": 0}, "on_each_pair's_order": {"agree": 1, "disagree": 0}, "mean_difference": -0.045, "mean_absolute_difference_as_percent_of_the_mean_size": 0.1, "mean_absolute_difference_in_changes_between_members_as_percent_of_their_mean_size": 5.9}, "PBEsol against r²SCAN": {"on_each_member's_sign": {"agree": 2, "disagree": 0}, "on_each_pair's_order": {"agree": 1, "disagree": 0}, "mean_difference": -0.09, "mean_absolute_difference_as_percent_of_the_mean_size": 0.1, "mean_absolute_difference_in_changes_between_members_as_percent_of_their_mean_size": 7.2}}}, {"quantity": "shift from free SiMe3Cl's Si bonded to 3 C and Cl, in eV", "methods_and_checks": ["Plane-wave PAW DFT in VASP 6.6.1, as the difference of total energies with and without a core hole, corrected on a surface for the hole's periodic images. Each functional takes the same structure, which r²SCAN+rVV10 in our DFT code relaxed, mostly from a learned potential's proposal. Each element's binding energies are tied to one measured line, so the functionals' agreement on their size shows little, and it's their changes between members that test them. The runs have a frozen core, and on our test molecules r²SCAN's 2p shifts of Al, Si, P and S were on average 6 to 7% larger than all-electron PySCF's, by up to 0.6 eV, and some metals' were off by as large a share or more. A small shift whose initial- and final-state parts nearly cancel can be off by a larger one. A member with unlike atoms of an element gives the sort that its note names. Unless the quantity names an element, that atom can be of another element from one member to the next, as the one that binds comes first. Outside metals each face has its own zero, its vacuum level, so a change of binding energy between faces includes that of their potentials, and spectra wouldn't show it as it stands. Members can differ in their site and coverage, and their own records have the known errors."], "members": [{"member": "bare TiN(100)", "note": "2p3/2 of Si in C3H9Si, bonded to 3 C, and to N of the surface; counted from free SiMe3Cl's Si bonded to 3 C and Cl; its sort is unchecked against measurements", "r²SCAN": -2.58, "RPBE": -2.67, "PBEsol": -2.54}, {"member": "bare cubic TaN(100), distorted", "note": "2p3/2 of Si in C3H9Si, bonded to 3 C, and to Ta of the surface; counted from free SiMe3Cl's Si bonded to 3 C and Cl; its own record has a doubt; its sort is unchecked against measurements. Here the slab is probably too thin or too distorted, so Ta's lines may be off by 0.8 eV, which can be most of a shift, and others are less sure.", "r²SCAN": -4.23, "RPBE": -4.2, "PBEsol": -4.0}], "agreement": {"margin": 0.1, "all methods": {"on_each_member's_sign": {"agree": 2, "disagree": 0}, "on_each_pair's_order": {"agree": 1, "disagree": 0}}, "RPBE against r²SCAN": {"on_each_member's_sign": {"agree": 2, "disagree": 0}, "on_each_pair's_order": {"agree": 1, "disagree": 0}, "mean_difference": -0.03, "mean_absolute_difference_as_percent_of_the_mean_size": 1.8, "mean_absolute_difference_in_changes_between_members_as_percent_of_their_mean_size": 7.3}, "PBEsol against r²SCAN": {"on_each_member's_sign": {"agree": 2, "disagree": 0}, "on_each_pair's_order": {"agree": 1, "disagree": 0}, "mean_difference": 0.135, "mean_absolute_difference_as_percent_of_the_mean_size": 4.0, "mean_absolute_difference_in_changes_between_members_as_percent_of_their_mean_size": 11.5}}}, {"quantity": "Cl 2p3/2 binding energy from the Fermi level, in eV", "methods_and_checks": ["Plane-wave PAW DFT in VASP 6.6.1, as the difference of total energies with and without a core hole, corrected on a surface for the hole's periodic images. Each functional takes the same structure, which r²SCAN+rVV10 in our DFT code relaxed, mostly from a learned potential's proposal. Each element's binding energies are tied to one measured line, so the functionals' agreement on their size shows little, and it's their changes between members that test them. The runs have a frozen core, and on our test molecules r²SCAN's 2p shifts of Al, Si, P and S were on average 6 to 7% larger than all-electron PySCF's, by up to 0.6 eV, and some metals' were off by as large a share or more. A small shift whose initial- and final-state parts nearly cancel can be off by a larger one. A member with unlike atoms of an element gives the sort that its note names. Unless the quantity names an element, that atom can be of another element from one member to the next, as the one that binds comes first. Outside metals each face has its own zero, its vacuum level, so a change of binding energy between faces includes that of their potentials, and spectra wouldn't show it as it stands. Members can differ in their site and coverage, and their own records have the known errors."], "members": [{"member": "bare TiN(100)", "note": "2p3/2 of Cl, bonded to Ti of the surface; its sort is unchecked against measurements", "r²SCAN": 198.23, "RPBE": 198.19, "PBEsol": 198.17}, {"member": "bare cubic TaN(100), distorted", "note": "2p3/2 of Cl, bonded to Ta of the surface; its own record has a doubt; its sort is unchecked against measurements. Here the slab is probably too thin or too distorted, so Ta's lines may be off by 0.8 eV, which can be most of a shift, and others are less sure.", "r²SCAN": 198.47, "RPBE": 198.47, "PBEsol": 198.44}], "agreement": {"margin": 0.1, "all methods": {"on_each_member's_sign": {"agree": 2, "disagree": 0}, "on_each_pair's_order": {"agree": 1, "disagree": 0}}, "RPBE against r²SCAN": {"on_each_member's_sign": {"agree": 2, "disagree": 0}, "on_each_pair's_order": {"agree": 1, "disagree": 0}, "mean_difference": -0.02, "mean_absolute_difference_as_percent_of_the_mean_size": 0.0, "mean_absolute_difference_in_changes_between_members_as_percent_of_their_mean_size": 16.7}, "PBEsol against r²SCAN": {"on_each_member's_sign": {"agree": 2, "disagree": 0}, "on_each_pair's_order": {"agree": 1, "disagree": 0}, "mean_difference": -0.045, "mean_absolute_difference_as_percent_of_the_mean_size": 0.0, "mean_absolute_difference_in_changes_between_members_as_percent_of_their_mean_size": 12.5}}}, {"quantity": "shift from free SiMe3Cl's Cl bonded to Si, in eV", "methods_and_checks": ["Plane-wave PAW DFT in VASP 6.6.1, as the difference of total energies with and without a core hole, corrected on a surface for the hole's periodic images. Each functional takes the same structure, which r²SCAN+rVV10 in our DFT code relaxed, mostly from a learned potential's proposal. Each element's binding energies are tied to one measured line, so the functionals' agreement on their size shows little, and it's their changes between members that test them. The runs have a frozen core, and on our test molecules r²SCAN's 2p shifts of Al, Si, P and S were on average 6 to 7% larger than all-electron PySCF's, by up to 0.6 eV, and some metals' were off by as large a share or more. A small shift whose initial- and final-state parts nearly cancel can be off by a larger one. A member with unlike atoms of an element gives the sort that its note names. Unless the quantity names an element, that atom can be of another element from one member to the next, as the one that binds comes first. Outside metals each face has its own zero, its vacuum level, so a change of binding energy between faces includes that of their potentials, and spectra wouldn't show it as it stands. Members can differ in their site and coverage, and their own records have the known errors."], "members": [{"member": "bare TiN(100)", "note": "2p3/2 of Cl, bonded to Ti of the surface; counted from free SiMe3Cl's Cl bonded to Si; its sort is unchecked against measurements", "r²SCAN": -4.38, "RPBE": -4.44, "PBEsol": -4.25}, {"member": "bare cubic TaN(100), distorted", "note": "2p3/2 of Cl, bonded to Ta of the surface; counted from free SiMe3Cl's Cl bonded to Si; its own record has a doubt; its sort is unchecked against measurements. Here the slab is probably too thin or too distorted, so Ta's lines may be off by 0.8 eV, which can be most of a shift, and others are less sure.", "r²SCAN": -3.57, "RPBE": -3.61, "PBEsol": -3.4}], "agreement": {"margin": 0.1, "all methods": {"on_each_member's_sign": {"agree": 2, "disagree": 0}, "on_each_pair's_order": {"agree": 1, "disagree": 0}}, "RPBE against r²SCAN": {"on_each_member's_sign": {"agree": 2, "disagree": 0}, "on_each_pair's_order": {"agree": 1, "disagree": 0}, "mean_difference": -0.05, "mean_absolute_difference_as_percent_of_the_mean_size": 1.3, "mean_absolute_difference_in_changes_between_members_as_percent_of_their_mean_size": 2.5}, "PBEsol against r²SCAN": {"on_each_member's_sign": {"agree": 2, "disagree": 0}, "on_each_pair's_order": {"agree": 1, "disagree": 0}, "mean_difference": 0.15, "mean_absolute_difference_as_percent_of_the_mean_size": 3.8, "mean_absolute_difference_in_changes_between_members_as_percent_of_their_mean_size": 4.9}}}, {"quantity": "C 1s binding energy from the Fermi level, in eV", "methods_and_checks": ["Plane-wave PAW DFT in VASP 6.6.1, as the difference of total energies with and without a core hole, corrected on a surface for the hole's periodic images. Each functional takes the same structure, which r²SCAN+rVV10 in our DFT code relaxed, mostly from a learned potential's proposal. Each element's binding energies are tied to one measured line, so the functionals' agreement on their size shows little, and it's their changes between members that test them. The runs have a frozen core, and on our test molecules r²SCAN's 2p shifts of Al, Si, P and S were on average 6 to 7% larger than all-electron PySCF's, by up to 0.6 eV, and some metals' were off by as large a share or more. A small shift whose initial- and final-state parts nearly cancel can be off by a larger one. A member with unlike atoms of an element gives the sort that its note names. Unless the quantity names an element, that atom can be of another element from one member to the next, as the one that binds comes first. Outside metals each face has its own zero, its vacuum level, so a change of binding energy between faces includes that of their potentials, and spectra wouldn't show it as it stands. Members can differ in their site and coverage, and their own records have the known errors."], "members": [{"member": "bare TiN(100)", "note": "1s of C in C3H9Si, bonded to 3 H and Si, and to Ti of the surface; its sort is unchecked against measurements", "r²SCAN": 285.13, "RPBE": 285.05, "PBEsol": 284.99}, {"member": "bare cubic TaN(100), distorted", "note": "1s of C in C3H9Si, bonded to 3 H and Si; the mean of 2 at 284.15 and 1 at 284.39 in r²SCAN; its own record has a doubt; its sort is unchecked against measurements. Here the slab is probably too thin or too distorted, so Ta's lines may be off by 0.8 eV, which can be most of a shift, and others are less sure.", "r²SCAN": 284.23, "RPBE": 284.22, "PBEsol": 284.12}], "agreement": {"margin": 0.1, "all methods": {"on_each_member's_sign": {"agree": 2, "disagree": 0}, "on_each_pair's_order": {"agree": 1, "disagree": 0}}, "RPBE against r²SCAN": {"on_each_member's_sign": {"agree": 2, "disagree": 0}, "on_each_pair's_order": {"agree": 1, "disagree": 0}, "mean_difference": -0.045, "mean_absolute_difference_as_percent_of_the_mean_size": 0.0, "mean_absolute_difference_in_changes_between_members_as_percent_of_their_mean_size": 7.8}, "PBEsol against r²SCAN": {"on_each_member's_sign": {"agree": 2, "disagree": 0}, "on_each_pair's_order": {"agree": 1, "disagree": 0}, "mean_difference": -0.125, "mean_absolute_difference_as_percent_of_the_mean_size": 0.0, "mean_absolute_difference_in_changes_between_members_as_percent_of_their_mean_size": 3.3}}}, {"quantity": "shift from free SiMe3Cl's C bonded to 3 H and Si, in eV", "methods_and_checks": ["Plane-wave PAW DFT in VASP 6.6.1, as the difference of total energies with and without a core hole, corrected on a surface for the hole's periodic images. Each functional takes the same structure, which r²SCAN+rVV10 in our DFT code relaxed, mostly from a learned potential's proposal. Each element's binding energies are tied to one measured line, so the functionals' agreement on their size shows little, and it's their changes between members that test them. The runs have a frozen core, and on our test molecules r²SCAN's 2p shifts of Al, Si, P and S were on average 6 to 7% larger than all-electron PySCF's, by up to 0.6 eV, and some metals' were off by as large a share or more. A small shift whose initial- and final-state parts nearly cancel can be off by a larger one. A member with unlike atoms of an element gives the sort that its note names. Unless the quantity names an element, that atom can be of another element from one member to the next, as the one that binds comes first. Outside metals each face has its own zero, its vacuum level, so a change of binding energy between faces includes that of their potentials, and spectra wouldn't show it as it stands. Members can differ in their site and coverage, and their own records have the known errors."], "members": [{"member": "bare TiN(100)", "note": "1s of C in C3H9Si, bonded to 3 H and Si, and to Ti of the surface; counted from free SiMe3Cl's C bonded to 3 H and Si; its sort is unchecked against measurements", "r²SCAN": -2.31, "RPBE": -2.44, "PBEsol": -2.3}, {"member": "bare cubic TaN(100), distorted", "note": "1s of C in C3H9Si, bonded to 3 H and Si; the mean of 2 at -2.72 and 1 at -2.48 in r²SCAN; counted from free SiMe3Cl's C bonded to 3 H and Si; its own record has a doubt; its sort is unchecked against measurements. Here the slab is probably too thin or too distorted, so Ta's lines may be off by 0.8 eV, which can be most of a shift, and others are less sure.", "r²SCAN": -2.64, "RPBE": -2.72, "PBEsol": -2.59}], "agreement": {"margin": 0.1, "all methods": {"on_each_member's_sign": {"agree": 2, "disagree": 0}, "on_each_pair's_order": {"agree": 1, "disagree": 0}}, "RPBE against r²SCAN": {"on_each_member's_sign": {"agree": 2, "disagree": 0}, "on_each_pair's_order": {"agree": 1, "disagree": 0}, "mean_difference": -0.105, "mean_absolute_difference_as_percent_of_the_mean_size": 4.2, "mean_absolute_difference_in_changes_between_members_as_percent_of_their_mean_size": 15.2}, "PBEsol against r²SCAN": {"on_each_member's_sign": {"agree": 2, "disagree": 0}, "on_each_pair's_order": {"agree": 1, "disagree": 0}, "mean_difference": 0.03, "mean_absolute_difference_as_percent_of_the_mean_size": 1.2, "mean_absolute_difference_in_changes_between_members_as_percent_of_their_mean_size": 12.1}}}, {"quantity": "shift from the substrate's own line, of a surface atom that the species has changed, in eV", "methods_and_checks": ["Plane-wave PAW DFT in VASP 6.6.1, as the difference of total energies with and without a core hole, corrected on a surface for the hole's periodic images. Each functional takes the same structure, which r²SCAN+rVV10 in our DFT code relaxed, mostly from a learned potential's proposal. Each element's binding energies are tied to one measured line, so the functionals' agreement on their size shows little, and it's their changes between members that test them. The runs have a frozen core, and on our test molecules r²SCAN's 2p shifts of Al, Si, P and S were on average 6 to 7% larger than all-electron PySCF's, by up to 0.6 eV, and some metals' were off by as large a share or more. A small shift whose initial- and final-state parts nearly cancel can be off by a larger one. A member with unlike atoms of an element gives the sort that its note names. Unless the quantity names an element, that atom can be of another element from one member to the next, as the one that binds comes first. Outside metals each face has its own zero, its vacuum level, so a change of binding energy between faces includes that of their potentials, and spectra wouldn't show it as it stands. Members can differ in their site and coverage, and their own records have the known errors."], "members": [{"member": "bare TiN(100)", "note": "2p3/2 of surface Ti bonded to 5 N, and to Cl of the species; its sort is unchecked against measurements", "r²SCAN": 0.42, "RPBE": 0.35, "PBEsol": 0.34}, {"member": "bare cubic TaN(100), distorted", "note": "4f7/2 of surface Ta bonded to 5 N, and to Cl of the species; its own record has a doubt; its sort is unchecked against measurements. Here the slab is probably too thin or too distorted, so Ta's lines may be off by 0.8 eV, which can be most of a shift, and others are less sure.", "r²SCAN": 0.03, "RPBE": -0.02, "PBEsol": -0.04}], "agreement": {"margin": 0.1, "all methods": {"on_each_member's_sign": {"agree": 1, "disagree": 0, "too_close_to_tell": 1}, "on_each_pair's_order": {"agree": 1, "disagree": 0}}, "RPBE against r²SCAN": {"on_each_member's_sign": {"agree": 1, "disagree": 0, "too_close_to_tell": 1}, "on_each_pair's_order": {"agree": 1, "disagree": 0}, "mean_difference": -0.06, "mean_absolute_difference_as_percent_of_the_mean_size": 26.7, "mean_absolute_difference_in_changes_between_members_as_percent_of_their_mean_size": 5.1}, "PBEsol against r²SCAN": {"on_each_member's_sign": {"agree": 1, "disagree": 0, "too_close_to_tell": 1}, "on_each_pair's_order": {"agree": 1, "disagree": 0}, "mean_difference": -0.075, "mean_absolute_difference_as_percent_of_the_mean_size": 33.3, "mean_absolute_difference_in_changes_between_members_as_percent_of_their_mean_size": 2.6}}}]}